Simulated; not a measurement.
{"formula": "RuGe4P4", "space_group": "P1", "property": "relaxed structure and formation energy", "method": {"name": "r²SCAN", "program": "dft", "known_error": "On compounds other than oxides and halides in our tests, it missed measured formation enthalpies by 0.06 eV per atom and volumes by 1.6% on average. Its competing phases and elements may have used any of our builds. Put on one zero, their energies agreed within 0.13 meV per atom in nine of ten, but about one magnetic run in fifty ended in another state."}, "notes": ["A learned potential took the relaxation's first steps, and DFT finished it. No distortion of lower symmetry was looked for, except any that an order of spins or orbitals brings, so the crystal may be unstable against one.", "The hull is built from a list of measured and predicted phases of these elements, in the same method. Most of those were relaxed by a learned potential and then loosely by DFT, which in a few left the potential's cell as it was.", "In our tests the cohesive energies of 22 transition metals missed by 0.4 eV per atom on average, and a compound carries its elements' errors in proportion.", "A label such as Ge1 counts that element's sites, in the structure's order.", "The formation energy is relative to hcp Ru, diamond Ge and black P (measured enthalpies usually start from red P or else from white P, which lies higher).", "Our list of phases has no other structure of this formula, so none was compared.", "The gap in r²SCAN is typically 20 to 30% too narrow, by our tests."], "values": {"formation_energy_eV_per_atom": -0.26, "energy_above_hull_meV_per_atom": 34, "cohesive_energy_eV_per_atom": 4.19, "band_gap_eV": 1.27, "gap_is_direct": false, "least_direct_gap_eV": 1.47, "density_g_per_cm3": 5.24, "volume_Å3_per_atom": 18.15, "magnetic_order": "none", "dimensions_of_bonding": 3, "is_polar": true, "nearest_neighbours_Å": {"Ge–P": 2.3, "Ru–P": 2.37}, "neighbours": {"Ru": "3 P (2 at 2.37 and 1 at 2.40 Å) and 3 Ge (1 at 2.46, 1 at 2.47 and 1 at 2.49 Å)", "Ge1": "4 P (1 at 2.30, 1 at 2.33 and 2 at 2.34 Å) [GeP₄ tetrahedron, angles 103 to 122°]", "Ge2, Ge3 and Ge4": "3 P at 2.34 to 2.40 Å and 1 Ru at 2.46 to 2.49 Å [GeP₃, with angles of 91 to 112°]", "P1, P2 and P3": "3 Ge at 2.30 to 2.40 Å and 1 Ru at 2.37 to 2.40 Å", "P4": "4 Ge at 2.33 to 2.39 Å"}, "shortest_distances_of_other_pairs_Å": {"Ge–Ge": 3.23}, "lowest_mixture_of_other_formulas": [{"formula": "RuP4", "space_group": "P-1", "share_of_atoms": 0.556, "formation_energy_eV_per_atom": -0.53, "structure_is_from": "the Materials Project"}, {"formula": "Ge", "share_of_atoms": 0.444}], "energy_above_that_mixture_meV_per_atom": 34}, "structure": {"cell": {"a": 5.081, "b": 5.783, "c": 6.339, "alpha": 85.69, "beta": 68.44, "gamma": 70.76}, "sites": [["Ru", "1a", 0, 0, 0], ["Ge", "1a", 0.2368, 0.3325, 0.4289], ["Ge", "1a", 0.3567, 0.5804, 0.881], ["Ge", "1a", 0.6673, 0.7642, 0.224], ["Ge", "1a", 0.8401, 0.9642, 0.6855], ["P", "1a", 0.1535, 0.0059, 0.3098], ["P", "1a", 0.3295, 0.2116, 0.7631], ["P", "1a", 0.6307, 0.3915, 0.1179], ["P", "1a", 0.7639, 0.6296, 0.562]], "relaxed_in": "r²SCAN", "before_relaxation": {"source": "a calculated one from the Alexandria database", "space_group": "P1", "cell": {"a": 5.117, "b": 5.818, "c": 6.389, "alpha": 85.79, "beta": 68.47, "gamma": 70.86}, "sites": [["Ru", "1a", 0, 0, 0], ["Ge", "1a", 0.2375, 0.3309, 0.4283], ["Ge", "1a", 0.3549, 0.5792, 0.8817], ["Ge", "1a", 0.667, 0.764, 0.2235], ["Ge", "1a", 0.8397, 0.9634, 0.6858], ["P", "1a", 0.1523, 0.0034, 0.3089], ["P", "1a", 0.3281, 0.209, 0.7637], ["P", "1a", 0.6323, 0.3894, 0.1166], ["P", "1a", 0.7629, 0.6275, 0.5616]]}}, "notes_on_the_results": {"notes": ["Through its 3 P, Ru shares corners with 9 Ge. Through its 4 P, Ge1 shares corners with 3 Ru and 9 Ge (Ge–P–Ge 90 to 123°). Through their 3 P, Ge2 to Ge4 each share corners with 2 Ru and 7 Ge (Ge–P–Ge 90 to 123°).", "The relaxed crystal is itself among the listed phases, one built by analogy with a form of RuSi₄P₄.", "No moments survive from a start with parallel spins.", "The band gap is indirect, from Γ to the zone-boundary point k = (0.5, 0, 0.5). The least direct gap lies at a point near k = (0.28, 0, 0.03). Here k is in the reciprocal axes of the conventional cell."]}, "run_times": {"relaxation_and_ground_state": ["The learned potential PET-MAD, first guess at the structure, which DFT may not use (9 atoms): 16 s on 4 vCPUs (AMD EPYC).", "r²SCAN single point (9 atoms, 75 k-points, spin-polarised): 23 s on 4 vCPUs (AMD EPYC).", "r²SCAN single point (9 atoms, 280 k-points): 10 s on 16 vCPUs (AMD EPYC).", "r²SCAN relaxation (9 atoms, 75 k-points, 7 steps): 15 s on 16 vCPUs (AMD EPYC).", "r²SCAN single point with band energies (9 atoms, 75 k-points, bands at 202 k-points): 25 s on 16 vCPUs (AMD EPYC).", "r²SCAN single point with band energies, 3 runs (9 atoms, 75 k-points): from 21 s (bands at 44 k-points) to 21 s (bands at 30 k-points) on 4 vCPUs (AMD EPYC), summing to 63 s.", "Together these used 20 vCPU-minutes."]}}